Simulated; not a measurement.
{"material": "amorphous Ca₀.₆Y₀.₄O₁.₂ on GaN", "family": "amorphous insulators on GaN and silicon carbide", "design": {"channel": "GaN", "host": "Ca", "guest": "Y", "share": 0.4, "nitrogen": 0}, "what": "one cell of amorphous Ca₀.₆Y₀.₄O₁.₂", "formula": "Ca30Y20O60", "method": "Quenched from the melt with the learned potential PET-MAD, which also gave the vibrations, and relaxed with its cell in r²SCAN (our DFT code). The gap with vibrations is from one snapshot, so its difference from the gap at rest is noisy. A gap is at Γ. It passes over one filled level for every 20 anions, and up to as many empty ones that are spread over fewer than ten atoms. The optical permittivity is from r²SCAN in VASP.", "check_against_measurements": {"summary": "Barriers for holes were compared with 18 photoemission values from three groups, mostly of simple oxides on GaN. A change of insulator within one group's values was 0.63 eV off, against 1.03 eV for predicting no change, but among the metal oxides alone it was hardly better than predicting no change. Barriers for electrons failed the same check (1.6 eV off, no better than no change), and oxynitrides, the interface's own dipole and the other properties are unchecked.", "properties": {"barrier for holes": {"bar": "missed, with an error in a change of 0.63 eV, where 0.5 was allowed and predicting no change gives 1.03", "least_change_taken_as_resolved": "0.65 eV"}}, "failed": {"barrier for electrons": "an error in a change of 1.63 eV, against a bar of 0.50 and 1.60 for predicting no change"}}, "known_limit": "Against 12 measured cases on GaN and SiC, ten of this method's conduction edges were within about 0.8 eV, as often high as low. MgO's was about 3 eV too low, and that of an oxide of Al and Ti 1.5 eV too high. So a change in the barrier for electrons between insulators was no better than predicting none.", "caveats": ["By our own rule, a cell is partly crystallised if its cations' strongest Bragg peak is over half a perfect crystal's. Glassy ones have 0.15 to 0.4 of it, and some lie between.", "The hybrid's gaps of these glasses can miss those of real films by about 2 eV either way. Silica's is 9.9 eV against a measured 8.9 (Afanas'ev and Stesmans, 2000), and MgO's barriers on GaN are 2.3 eV for holes and 0.1 for electrons, against a measured 1.2 and 2.8 (Supardan and colleagues, 2019)."], "quench_ps": 13.8, "partly_crystallised": false, "density_g_cm3": 3.692, "optical_permittivity_zz": 3.458, "gap_ev": {"r2scan": 3.303, "hse06": 4.235, "dielectric_dependent_pbe0": 5.294, "dielectric_dependent_pbe0_with_vibrations": 5.026}, "cations": {"Ca": {"anions_around": 5.267, "median_bond_angstrom": 2.341}, "Y": {"anions_around": 5.7, "median_bond_angstrom": 2.26}}, "largest_force_left_ev_angstrom": 0.038, "structure_from_learned_potential": {"lattice_angstrom": [[12.157, 0.0, 0.0], [0.0, 12.157, 0.0], [0.0, 0.0, 12.157]], "sites_fractional": [["O", 0.4527, 0.7457, 0.0201], ["O", 0.9969, 0.5454, 0.221], ["O", 0.5133, 0.0887, 0.7659], ["Y", 0.6092, 0.2059, 0.668], ["O", 0.3485, 0.2402, 0.8867], ["Ca", 0.4806, 0.7447, 0.5949], ["O", 0.4506, 0.8168, 0.761], ["O", 0.994, 0.0585, 0.8508], ["O", 0.3621, 0.0837, 0.052], ["Y", 0.0795, 0.1793, 0.4448], ["O", 0.7995, 0.9184, 0.3929], ["Ca", 0.8611, 0.2982, 0.5498], ["O", 0.3356, 0.6452, 0.5726], ["Y", 0.965, 0.5305, 0.8623], ["Ca", 0.7498, 0.1161, 0.0317], ["Y", 0.1245, 0.6733, 0.2668], ["Ca", 0.4208, 0.0963, 0.4452], ["Ca", 0.7546, 0.0989, 0.4122], ["Ca", 0.8596, 0.6057, 0.0919], ["Ca", 0.2895, 0.8814, 0.7969], ["Ca", 0.1674, 0.9252, 0.3451], ["O", 0.798, 0.7051, 0.5432], ["O", 0.092, 0.1506, 0.056], ["Ca", 0.9466, 0.8142, 0.4545], ["O", 0.6866, 0.3736, 0.6118], ["O", 0.7571, 0.1428, 0.5922], ["O", 0.58, 0.3174, 0.8142], ["O", 0.8811, 0.0229, 0.123], ["O", 0.7869, 0.2203, 0.8838], ["O", 0.6164, 0.9975, 0.9688], ["O", 0.4601, 0.55, 0.209], ["Ca", 0.8189, 0.4036, 0.2959], ["Y", 0.439, 0.8494, 0.3372], ["O", 0.3108, 0.5823, 0.8921], ["O", 0.6798, 0.865, 0.6621], ["O", 0.5888, 0.141, 0.3554], ["Ca", 0.7219, 0.3632, 0.0453], ["Y", 0.5833, 0.9273, 0.7975], ["Ca", 0.4887, 0.6676, 0.8548], ["Y", 0.9783, 0.257, 0.9359], ["Y", 0.094, 0.3337, 0.6824], ["O", 0.0109, 0.1656, 0.6108], ["O", 0.4734, 0.2391, 0.5693], ["O", 0.4143, 0.4333, 0.4659], ["O", 0.0642, 0.6599, 0.4663], ["Ca", 0.2415, 0.1491, 0.2071], ["O", 0.6502, 0.7654, 0.8797], ["Ca", 0.3327, 0.1969, 0.6895], ["Y", 0.2728, 0.3448, 0.4057], ["O", 0.5876, 0.607, 0.6776], ["O", 0.2182, 0.5117, 0.3169], ["O", 0.7375, 0.4916, 0.1644], ["O", 0.301, 0.4226, 0.0702], ["Ca", 0.5022, 0.0947, 0.1964], ["Ca", 0.127, 0.4233, 0.1506], ["O", 0.1205, 0.2906, 0.2803], ["Y", 0.1928, 0.7536, 0.5431], ["Ca", 0.8715, 0.1332, 0.739], ["Ca", 0.3408, 0.8974, 0.088], ["O", 0.5187, 0.9019, 0.1875], ["O", 0.3849, 0.254, 0.2883], ["O", 0.2755, 0.765, 0.3681], ["Ca", 0.088, 0.0111, 0.6826], ["Y", 0.7505, 0.3916, 0.7903], ["O", 0.1366, 0.2521, 0.8373], ["Y", 0.7078, 0.532, 0.5264], ["O", 0.873, 0.27, 0.0975], ["O", 0.0747, 0.5132, 0.7186], ["O", 0.5594, 0.71, 0.4112], ["Ca", 0.0189, 0.9723, 0.0042], ["Ca", 0.46, 0.4308, 0.6412], ["O", 0.198, 0.9137, 0.9606], ["O", 0.1077, 0.3539, 0.5053], ["Ca", 0.5471, 0.3163, 0.4086], ["O", 0.874, 0.4692, 0.4743], ["O", 0.8909, 0.2256, 0.3693], ["Y", 0.2507, 0.3903, 0.8988], ["Ca", 0.1505, 0.7277, 0.9378], ["Ca", 0.9546, 0.5838, 0.5954], ["Y", 0.6137, 0.8278, 0.0534], ["Ca", 0.0448, 0.4742, 0.3893], ["Ca", 0.2436, 0.5802, 0.7173], ["Ca", 0.4494, 0.3665, 0.16], ["O", 0.0696, 0.4187, 0.9664], ["O", 0.0977, 0.9081, 0.521], ["O", 0.2862, 0.392, 0.7105], ["Y", 0.3515, 0.6031, 0.0789], ["Ca", 0.6292, 0.6042, 0.2544], ["O", 0.0193, 0.8172, 0.2827], ["O", 0.6594, 0.4594, 0.3772], ["Ca", 0.8546, 0.8729, 0.2225], ["O", 0.8292, 0.5563, 0.7255], ["O", 0.2482, 0.0477, 0.7534], ["O", 0.0895, 0.0729, 0.2984], ["O", 0.2533, 0.176, 0.4932], ["Ca", 0.379, 0.5894, 0.3859], ["Y", 0.9719, 0.1673, 0.2039], ["O", 0.7392, 0.7463, 0.1519], ["O", 0.8119, 0.4757, 0.9362], ["O", 0.9792, 0.6806, 0.9533], ["Y", 0.6756, 0.8381, 0.4853], ["O", 0.1745, 0.76, 0.7278], ["O", 0.2185, 0.7115, 0.1163], ["Y", 0.5051, 0.1768, 0.9271], ["Y", 0.2224, 0.1105, 0.9242], ["Y", 0.732, 0.7042, 0.7327], ["O", 0.5809, 0.2374, 0.0827], ["O", 0.3362, 0.9963, 0.2903], ["O", 0.9206, 0.3303, 0.7468], ["O", 0.5007, 0.9183, 0.4855]]}, "structure_after_r2scan": {"lattice_angstrom": [[12.039, -0.326, -0.139], [-0.326, 11.954, -0.53], [-0.139, -0.53, 12.35]], "sites_fractional": [["O", 0.4761, 0.7433, 0.0346], ["O", 0.0039, 0.5312, 0.2339], ["O", 0.4937, 0.0849, 0.7558], ["Y", 0.5964, 0.1808, 0.6454], ["O", 0.3542, 0.2395, 0.8928], ["Ca", 0.4949, 0.7344, 0.6143], ["O", 0.4361, 0.8075, 0.779], ["O", 0.939, 0.0532, 0.8486], ["O", 0.3516, 0.0784, 0.067], ["Y", 0.0552, 0.1721, 0.4252], ["O", 0.8106, 0.9167, 0.3988], ["Ca", 0.8497, 0.291, 0.5364], ["O", 0.3348, 0.6508, 0.5817], ["Y", 0.9569, 0.5158, 0.8704], ["Ca", 0.7778, 0.0896, 0.9686], ["Y", 0.1399, 0.6686, 0.2802], ["Ca", 0.4215, 0.1169, 0.4047], ["Ca", 0.7278, 0.0892, 0.3796], ["Ca", 0.873, 0.6175, 0.1148], ["Ca", 0.2649, 0.8579, 0.7995], ["Ca", 0.1691, 0.9402, 0.3591], ["O", 0.8119, 0.7239, 0.5723], ["O", 0.0926, 0.1401, 0.041], ["Ca", 0.9473, 0.8031, 0.4565], ["O", 0.6838, 0.3623, 0.5982], ["O", 0.7423, 0.1245, 0.5622], ["O", 0.5532, 0.3401, 0.786], ["O", 0.8702, 0.0036, 0.0959], ["O", 0.7107, 0.1932, 0.8202], ["O", 0.603, 0.0188, 0.9827], ["O", 0.4696, 0.5647, 0.2245], ["Ca", 0.8239, 0.4214, 0.3133], ["Y", 0.4552, 0.8612, 0.3377], ["O", 0.3116, 0.5848, 0.8983], ["O", 0.6582, 0.8688, 0.6796], ["O", 0.5915, 0.18, 0.3238], ["Ca", 0.7349, 0.3646, 0.0605], ["Y", 0.5647, 0.9353, 0.8167], ["Ca", 0.4958, 0.668, 0.8659], ["Y", 0.9965, 0.2439, 0.9214], ["Y", 0.0909, 0.328, 0.6787], ["O", 0.9982, 0.1652, 0.5972], ["O", 0.4535, 0.2321, 0.5627], ["O", 0.4167, 0.4386, 0.4723], ["O", 0.0717, 0.6564, 0.4706], ["Ca", 0.2368, 0.1337, 0.2131], ["O", 0.6585, 0.7894, 0.8909], ["Ca", 0.3331, 0.1829, 0.7073], ["Y", 0.2717, 0.3405, 0.4042], ["O", 0.599, 0.6097, 0.6921], ["O", 0.2255, 0.5016, 0.3248], ["O", 0.751, 0.5006, 0.1825], ["O", 0.3054, 0.428, 0.0706], ["Ca", 0.5244, 0.1092, 0.156], ["Ca", 0.1346, 0.4147, 0.1564], ["O", 0.1071, 0.2756, 0.2683], ["Y", 0.2022, 0.7628, 0.5447], ["Ca", 0.85, 0.1288, 0.7127], ["Ca", 0.3464, 0.896, 0.0994], ["O", 0.5375, 0.9196, 0.1964], ["O", 0.3769, 0.2581, 0.2828], ["O", 0.286, 0.7714, 0.3831], ["Ca", 0.0779, 0.0237, 0.6806], ["Y", 0.7336, 0.389, 0.7828], ["O", 0.1412, 0.2297, 0.8168], ["Y", 0.7313, 0.5397, 0.552], ["O", 0.8717, 0.2439, 0.0553], ["O", 0.0732, 0.5034, 0.7338], ["O", 0.5589, 0.738, 0.4311], ["Ca", 0.0086, 0.955, 0.9828], ["Ca", 0.4589, 0.4188, 0.6472], ["O", 0.1916, 0.8985, 0.9629], ["O", 0.1141, 0.3438, 0.5044], ["Ca", 0.5589, 0.3385, 0.4194], ["O", 0.8889, 0.4721, 0.4966], ["O", 0.8785, 0.2279, 0.3524], ["Y", 0.255, 0.3909, 0.8984], ["Ca", 0.1557, 0.7078, 0.9665], ["Ca", 0.9818, 0.614, 0.6288], ["Y", 0.6366, 0.8422, 0.07], ["Ca", 0.0525, 0.4733, 0.4039], ["Ca", 0.2452, 0.5764, 0.7176], ["Ca", 0.4471, 0.3724, 0.1675], ["O", 0.0779, 0.413, 0.9653], ["O", 0.0984, 0.911, 0.529], ["O", 0.2819, 0.3845, 0.7128], ["Y", 0.3692, 0.6062, 0.0889], ["Ca", 0.6447, 0.6223, 0.2721], ["O", 0.0286, 0.7995, 0.2921], ["O", 0.6712, 0.4883, 0.3934], ["Ca", 0.8893, 0.8932, 0.2341], ["O", 0.8312, 0.5612, 0.7333], ["O", 0.2404, 0.0262, 0.761], ["O", 0.0417, 0.0433, 0.2799], ["O", 0.23, 0.1441, 0.4235], ["Ca", 0.388, 0.595, 0.3977], ["Y", 0.9629, 0.1643, 0.1834], ["O", 0.7527, 0.7551, 0.1651], ["O", 0.7966, 0.4689, 0.9369], ["O", 0.9787, 0.6745, 0.9684], ["Y", 0.6823, 0.8708, 0.5049], ["O", 0.143, 0.7365, 0.7108], ["O", 0.2342, 0.7072, 0.1325], ["Y", 0.5295, 0.2101, 0.9029], ["Y", 0.2384, 0.1013, 0.9351], ["Y", 0.7425, 0.7231, 0.7488], ["O", 0.5702, 0.2731, 0.0688], ["O", 0.331, 0.9776, 0.2766], ["O", 0.9127, 0.3179, 0.766], ["O", 0.5416, 0.9752, 0.458]]}, "run_times": ["r²SCAN and HSE06 on the channel's crystal in our DFT code (4 atoms): 11 s on 16 vCPUs (Intel Xeon).", "melt, quench and vibrations of the glass with PET-MAD, 6 runs (110 atoms): 2,236 to 2,325 s each on 4 vCPUs (AMD EPYC).", "r²SCAN relaxation of the glass in our DFT code, 6 runs (110 atoms): 191 to 569 s each on 16 vCPUs (Intel Xeon).", "levels of the glass in our DFT code, once with HSE06 and twice with dielectric-dependent PBE0, 6 runs (110 atoms): 421 to 804 s each on 16 vCPUs (Intel Xeon).", "melt and quench of the insulator on the channel with PET-MAD, 10 runs (287 atoms): 636 to 1,698 s each on 16 vCPUs (AMD EPYC, Intel Xeon).", "r²SCAN relaxation of the stack in our DFT code, 10 runs (377 atoms): 643 to 1,570 s each on 16 vCPUs (Intel Xeon)."]}